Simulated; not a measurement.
{"material": "amorphous Zr₆₁Nb₃₉ oxide", "nominal_atomic_percent": {"Nb": 12.21, "O": 68.7, "Zr": 19.09}, "how_its_cells_were_made": "The learned potential PET-MAD-S 1.6 cooled 6 melts of about 99 atoms (starting temperature 3700 to 4100 K) at 82 to 91 K/ps, with its pressure corrected to DFT's, to 45% of their starting temperature, and then to 300 K in a few ps. VASP, in r²SCAN+rVV10 without spin, then relaxed each glass's atoms and volume at 0 K. Springs kept the hot anions from pairing. So fast a quench leaves more disorder than a real glass has, and the composition may really crystallise or unmix.", "cell": "Number 2 of 6. One cell's values scatter about the glass's.", "atoms_in_the_cell": {"Nb": 12, "O": 68, "Zr": 19}, "structure": {"method": "A learned potential's quench, last relaxed in r²SCAN+rVV10 by our DFT code.", "cubic_cell_side_angstrom": 10.763, "positions_angstrom": {"Nb": [[9.07, 1.0, 7.51], [8.5, 8.59, 1.5], [5.13, 0.91, 8.8], [4.14, 3.1, 1.18], [4.19, 3.27, 4.35], [8.88, 8.97, 5.06], [3.96, 8.06, 9.25], [7.19, 2.86, 2.33], [6.09, 6.81, 6.68], [10.02, 1.6, 0.37], [3.22, 10.5, 0.67], [1.53, 2.08, 5.85]], "O": [[9.2, 9.65, 10.76], [8.83, 3.44, 3.21], [4.42, 1.26, 0.38], [4.35, 5.09, 4.33], [4.35, 5.05, 1.45], [2.2, 7.62, 10.16], [3.06, 3.17, 2.7], [2.13, 6.42, 5.19], [0.85, 0.84, 4.46], [6.42, 10.4, 9.44], [3.18, 1.71, 4.81], [4.16, 8.99, 0.62], [0.13, 1.16, 7.24], [1.66, 9.08, 5.16], [7.79, 7.35, 7.43], [10.06, 7.95, 6.07], [8.2, 6.71, 2.22], [8.68, 10.01, 7.83], [1.57, 3.25, 7.49], [0.68, 1.69, 9.78], [9.69, 7.45, 9.07], [10.27, 5.58, 3.36], [3.7, 8.72, 3.55], [7.77, 2.12, 6.69], [5.04, 10.7, 4.31], [6.76, 5.27, 5.69], [7.29, 7.76, 0.11], [9.29, 5.26, 5.79], [8.12, 2.09, 0.79], [5.67, 8.12, 8.3], [5.33, 2.46, 2.74], [10.3, 7.59, 1.09], [6.15, 3.66, 0.57], [9.02, 0.27, 5.39], [5.44, 7.09, 2.63], [3.36, 1.62, 8.86], [0.67, 5.85, 7.08], [2.16, 3.9, 5.15], [7.01, 9.57, 5.41], [6.74, 4.71, 2.82], [2.4, 0.43, 6.6], [10.59, 3.0, 5.18], [2.6, 5.05, 8.98], [6.09, 2.63, 8.86], [3.1, 7.4, 7.67], [7.68, 7.47, 4.64], [8.24, 5.07, 0.33], [1.48, 10.21, 10.62], [0.95, 9.22, 8.24], [7.08, 9.42, 2.34], [2.66, 0.11, 2.36], [7.65, 1.28, 3.44], [0.7, 5.5, 10.7], [4.16, 3.46, 6.53], [10.3, 0.9, 2.04], [8.88, 1.73, 9.27], [9.48, 9.05, 3.34], [4.68, 6.64, 10.34], [5.03, 7.61, 5.42], [4.99, 5.53, 7.52], [2.14, 6.4, 2.11], [10.42, 3.34, 0.7], [5.47, 0.77, 7.01], [2.62, 3.58, 0.17], [9.85, 4.25, 8.9], [7.49, 4.76, 8.21], [6.0, 2.81, 5.03], [3.7, 9.99, 9.08]], "Zr": [[9.99, 5.58, 1.29], [2.83, 10.45, 4.35], [6.27, 6.0, 1.14], [7.78, 3.53, 9.8], [9.77, 1.58, 3.91], [0.43, 5.07, 5.07], [5.76, 8.8, 3.82], [2.78, 5.8, 0.29], [8.14, 5.56, 4.06], [7.58, 8.75, 9.07], [1.31, 7.95, 6.64], [2.92, 5.04, 7.04], [3.43, 6.72, 3.52], [0.32, 8.45, 10.14], [1.0, 3.77, 9.45], [6.14, 3.66, 6.95], [1.81, 0.37, 8.51], [9.34, 5.88, 7.77], [6.64, 0.81, 5.23]]}}, "density": {"method": "The volume that VASP's r²SCAN+rVV10 gave after the learned potential's quench.", "known_error": "It was 4% from the measured density (root mean square) in 45 oxide glasses and dense films.", "g_per_cm3": 5.24}, "thermal_conductivity": {"method": "Calculated by the harmonic theory of Allen and Feldman, in r²SCAN+rVV10 without spin, by our plane-wave PAW DFT code. That relaxed the cell's atoms again at its volume, to 0.003 eV/Å, and found its force constants by perturbation theory, at 500 eV and Γ. They were interpolated to 4×4×4 wavevectors, with the long-ranged forces of the Born charges. A mode's diffusivity sums its couplings to the others by the heat flux, and we gave that sum's delta function a Gaussian's standard deviation of 1.2 meV, which is four spacings of the lower half of the modes. The modes have Bose–Einstein statistics, and the structure is frozen at every temperature. Anharmonicity, the long free paths of sound waves, any electrons' heat and a film's interfaces are left out.", "known_error": "It usually reads low, and it failed its check on films. For about 55 bulk oxide glasses at room temperature, it gave a median 0.8 of the measured value, and 0.65 to 1.1 for eight in ten. About a quarter of those were measured as diffusivities, which we multiplied by our own heat capacities. For 19 oxide and nitride films the median was 0.8 too, but that range was 0.5 to 1.6, and it predicted the changes between one laboratory's films no better than assuming none. In–Zn and In–Ga–Zn oxides read 0.45 to 0.75, and no oxide of Hf or Zr could be checked. Other temperatures are nearly unchecked, and the cold values can be much lower still, as Si₃N₄'s was at 100 K.", "cautions": ["Some of these results are doubtful; see the notes after them."], "at_300_k_w_per_m_k": 0.979, "along_x_y_and_z_at_300_k_w_per_m_k": [0.978, 0.99, 0.967], "by_temperature_w_per_m_k": {"100 K": 0.469, "150 K": 0.663, "200 K": 0.804, "250 K": 0.906, "300 K": 0.979, "400 K": 1.07, "500 K": 1.12, "600 K": 1.15}, "notes_on_the_results": {"cautions": ["In this cell, some interpolated modes away from Γ are imaginary, and are left out."]}}, "dielectric_response": {"method": "Perturbation theory in r²SCAN+rVV10 by our DFT code, on a shifted 2×2×2 mesh, with the ions' part from the harmonic modes at Γ. One soft mode can dominate that part in a cell.", "known_error": "These weren't themselves checked against measurements. In 356 oxide cells both constants were a median 2% above those of a method in VASP, whose static constant erred by about 25% against measured oxides. That one was 1.6 to 1.8 times too high for five of nine films with much La or Zr, and only 0.4 to 0.6 of the four highest measured constants, those of Nb₂O₅, SrTa₂O₆, LaLuO₃ and a bismuth borate.", "electronic_dielectric_constant": 4.86, "static_dielectric_constant": 26.5, "mean_born_charges_e": {"Nb": 5.85, "O": -2.55, "Zr": 5.41}}, "run_times": ["r²SCAN+rVV10 relaxation, perturbation theory with a field and Allen–Feldman sums in our DFT code (99 atoms): 478 s on 16 vCPUs (AMD EPYC)."]}